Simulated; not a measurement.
{"formula": "CuSCN", "space_group": "R3m", "property": "doping limits", "method": {"name": "r²SCAN supercells of the charged native defects, at one k-point, corrected for their size, and set against HSE06's band edges", "program": "VASP 6.6.1, with our DFT code for the band edges and the permittivity, and pydefect 0.10.1 for the correction", "known_error": "Where two crystals' limits differed by 0.75 eV or more, the one with the lower value had reached the higher measured carrier density in 26 of 26 p-type pairs, mostly against three oxides, and 36 of 47 n-type ones, and in wide gaps the limits can be too hopeful by 0.7 eV or more."}, "notes": ["The limits are from vacancies of Cu, C, N and S; the vacancy of a whole SCN ion; interstitial Cu, C, N and S; the antisites N on Cu, N on C, S on N, S on Cu, S on C, Cu on N, Cu on S, N on S, C on N and C on S. Net charges are in brackets, with any spin. With its electrons paired, each is taken at its usual charges, or, if it has none, at growing charges of both signs, up to one that is too great for it, and beyond 4 only as far as its ions' full charges lead. Unpaired electrons are tried where one of those states has a level for them. A listed state needn't be the defect's stable one anywhere in the gap, and at a high charge may include carriers that the host traps beside it. No molecular ion was calculated as an interstitial. The supercell has 48 atoms, and its images lie 9.6 Å apart. There, at one mean-value k-point, away from Γ, VASP relaxed 82 defect structures with PBEsol, and then, with r²SCAN, each defect's best at each charge that it held. A relaxation stops, often at its first step in the second functional, once it is predicted to gain under 4 meV more in the first or 8 meV in the second, and that gain is counted. One that runs out of steps may have up to 50 meV left. The size correction (after Kumagai and Oba) uses a static permittivity of 4.8 to 6.4 by axis.", "A limit is the Fermi level at which the first of these native defects costs nothing, and says nothing of whether a dopant dissolves or is shallow.", "The remaining notes are on the crystal's structure and ground state.", "r²SCAN puts Cu's and Ag's filled d levels too high, so such a compound's gap is typically 0.6 to 1.1 eV too narrow, and can close."], "caution": "Some of these results are doubtful; see the notes after them.", "values": {"host_band_gap_eV": 3.42, "p_type_limit_above_valence_band_eV": -0.6, "n_type_limit_below_conduction_band_eV": 2.21, "growth_for_these_limits": "the one that needs the least gas"}, "structure": {"cell": {"a": 3.788, "c": 16.377}, "sites": [["Cu", "3a", 0, 0, 0], ["C", "3a", 0, 0, 0.1862], ["N", "3a", 0, 0, 0.115], ["S", "3a", 0, 0, 0.2876]], "relaxed_in": "r²SCAN", "starting_structure": "a calculated one from the Materials Project"}, "ground_state": {"method": "r²SCAN", "program": "our DFT code", "energy_above_hull_meV_per_atom": 286, "magnetic_order": "none"}, "notes_on_the_results": {"notes": ["Aligned by the mean electrostatic potential, HSE06's valence-band top lies 0.64 eV below r²SCAN's, and its conduction-band bottom 0.37 eV above r²SCAN's, whose gap is 2.41 eV with the supercell's settings. HSE06 can make a gap this wide too narrow, and both limits too hopeful. In our tests the limits were up to 0.7 eV too hopeful in main-group oxides and nitrides, and the gaps fell shortest in salts, while those of titanates and a tantalate were about right. The chemical potentials are bounded by the crystal's competing phases, calculated in our DFT code with r²SCAN at 0 K, and by N₂ at 1000 K and 1 bar, with free energies from CODATA and the NIST-JANAF tables. Any lower form of its own formula is ignored. These energies put the crystal 282 meV per atom above its competing phases of other formulas, so it is taken as level with them, which narrows the chemical potentials' range or fixes them. No growth is in equilibrium with so unstable a crystal. Its own atoms' chemical potentials are on average 0.28 eV higher than those that are used, and one element's may be many times that, which could shift a limit either way.", "p-type limit: −0.60 eV, counted from the valence-band top into the gap, and so inside the band. Only with the Fermi level there would the SCN vacancy (+) cost nothing. In a gap this wide, the error in that edge leaves it open whether p-type doping is hindered. This is with chemical potentials, counted from the elements at 0 K, of −0.59 eV for Cu, 0.00 eV for C, 0.00 eV for N and 0.00 eV for S, in equilibrium with elemental C, elemental S and solid CuS from our own calculations. By these energies the crystal can't form from N₂ at 1000 K and 1 bar (−1.03 eV for N), so the growth that needs the least of that gas is taken, whether or not it is the best. For p-type doping it is usually the worst.", "In that growth, with the Fermi level at the valence-band top, the formation energies, in the order in which the donors would pin it, are 0.60 eV for the SCN vacancy (+), 0.83 eV for S on N (+), 1.08 eV for N on C (+), 1.43 eV for interstitial Cu (+), 1.95 eV for the N vacancy (+), 3.97 eV for Cu on N (2+), 2.38 eV for Cu on S (+), 5.91 eV for interstitial C (2+), 2.96 eV for interstitial N (+), 3.40 eV for Cu on N (+, spin 1/2) and 5.34 eV for interstitial C (+, spin 1/2). Where a defect costs more at a greater charge, by these energies it never takes that charge with the Fermi level in the gap. Around the SCN vacancy (+), its 4 nearest Cu (at first 3.13 to 3.21 Å away) move about 0.65 Å outwards, and its 6 nearest C (at first 3.79 Å away) move by under 0.05 Å on average, counted from where the ion's middle was.", "n-type limit: 2.21 eV, counted from the conduction-band bottom into the gap. With the Fermi level there, the Cu vacancy (−) costs nothing. This is with chemical potentials, counted from the elements at 0 K, of −0.16 eV for Cu, 0.00 eV for C, 0.00 eV for N and −0.42 eV for S, in equilibrium with elemental C, solid CuS from our own calculations and solid Cu₃S₂ (structure by analogy). By these energies the crystal can't form from N₂ at 1000 K and 1 bar (−1.03 eV for N), so the growth that needs the least of that gas is taken, whether or not it is the best. For p-type doping it is usually the worst. The limit depends on how stable solid CuS and solid Cu₃S₂ really are, for which only a predicted structure was used.", "In that growth, with the Fermi level at the conduction-band bottom, the formation energies, in the order in which the acceptors would pin it, are −2.21 eV for the Cu vacancy (−), −1.93 eV for N on S (−), −1.94 eV for interstitial N (3−), −1.24 eV for interstitial S (2−), −1.20 eV for the S vacancy (2−), −1.12 eV for C on S (2−), −0.83 eV for interstitial N (2−, spin 1/2), −0.77 eV for N on Cu (2−), −0.21 eV for the S vacancy (−, spin 1/2), −0.13 eV for C on S (−, spin 1/2), 0.06 eV for interstitial S (−, spin 1/2), 0.19 eV for Cu on S (−), 0.19 eV for C on N (−), 0.50 eV for Cu on S (2−, spin 1/2), 0.53 eV for N on Cu (−, spin 1/2), 1.49 eV for Cu on N (2−), 0.80 eV for interstitial N (−), 1.38 eV for the N vacancy (−, spin 1) and 2.05 eV for Cu on N (−, spin 1/2). Where a defect costs more at a greater charge, by these energies it never takes that charge with the Fermi level in the gap. For the N vacancy (3−), the N vacancy (2−), the C vacancy (4−), N on Cu (4−), Cu on N (4−), Cu on N (3−) and Cu on S (3−) there is only a rough estimate from PBEsol, by which each would pin the Fermi level later. Around the Cu vacancy (−), its nearest N (at first 1.88 Å away) moves about 0.05 Å outwards.", "The N vacancy (3+), the N vacancy (2+), the S vacancy (2+), the S vacancy (+), interstitial N (3+), interstitial N (2+), interstitial C (4+), interstitial C (3+), N on Cu (2+), N on Cu (+), S on Cu (3+), S on Cu (+), S on Cu (2+), S on C (2+), S on C (+), Cu on N (4+), Cu on N (3+), Cu on S (3+) and Cu on S (2+) are left out, since each doesn't hold that charge here, and takes electrons from the valence band or from distant atoms. Whether a defect holds a charge was tested only in PBEsol or r²SCAN, so a state that is left out might be held with the Fermi level between r²SCAN's band edge and HSE06's. The p-type limit lies beyond r²SCAN's own band edge, so such a state could pin the Fermi level sooner."]}, "run_times": {"this_property": ["Our DFT code, r²SCAN single point (4 atoms, 196 k-points): 5 s on 4 vCPUs (Intel Xeon Platinum 8259CL).", "Our DFT code, HSE06 single point with band energies (4 atoms, 196 k-points, bands at 1 k-point): 9 s on 16 vCPUs (AMD EPYC).", "Our DFT code, r²SCAN single point with band energies (4 atoms, 320 k-points, bands at 4 k-points): 3 s on 4 vCPUs (Intel Xeon 6975P-C).", "Our DFT code, r²SCAN DFPT Γ-point phonons, permittivity and Born charges with their ground state (4 atoms, 196 k-points, further k-points of its own for the field's response): 38 s on 4 vCPUs (Intel Xeon Platinum 8259CL).", "pydefect, finite-size charge corrections, 113 runs: 2 to 3 s each on 4 vCPUs (Intel Xeon), summing to 4.1 min.", "Its runs, timed or not, include those on the perfect crystal, and any on an element, but not those behind its hull of competing phases."]}}